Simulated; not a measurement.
{"film": "Ru", "face": "Ru(0001)", "precursor": "Ru(Me-amd)2(CO)2", "co_reactants": ["N2O"], "abbreviations": {"HMe-amd": "N,N'-dimethylacetamidine, C4H10N2", "Me-amd": "N,N'-dimethylacetamidinate, C4H9N2"}, "about": "A calculated cycle of thermal atomic layer deposition (ALD), in growth on one face of the film itself, so it says nothing of nucleation on another material. Its values are calculated, and use a measurement only where they say so. The precursor and the process may never have been tried, and volatility wasn't calculated. * marks an adsorbed species, (g) a gas and (s) a solid. Formulas show which atoms are joined, and no multiple bonds.", "caveat": "In rev-vdW-DF2's tests of this slab with Cl, CO and an adatom, a finer k-mesh than the energies' moved an energy of adsorption by up to 0.01 eV (0.5%), a wider cell (where the site was the same) by 0.01 eV (0.6%), and more held layers by 0.07 eV (3.3%), where the percentages are of those energies' mean size.", "series": ["Thermal ALD on Ru(0001) with N2O, in which the metal's precursor changes", "Thermal ALD on Ru(0001) from Ru(Me-amd)2(CO)2, in which the co-reactant changes", "Thermal ALD from Ru(Me-amd)2(CO)2 and N2O, in which the film or its face changes"], "conditions": "Ru(Me-amd)2(CO)2 at 10 Pa for 2 s, then N2O at 100 Pa for 10 s, each followed by 5 s in vacuum.", "method": {"slab": "The slab was cut from the crystal at rev-vdW-DF2's lattice (a = 2.711, c = 4.276 Å), and is 6.4 Å thick, with its lowest 50% of atoms held.", "dft": "Plane-wave PAW DFT in our DFT code. Each adsorbed fragment and each step was calculated alone on a slab about 11 to 14 Å wide. Learned potentials proposed poses and paths, and rev-vdW-DF2 gave the structures and the adsorbates' harmonic vibrations. r²SCAN+rVV10, optB88-vdW and RPBE are single points on those. optB88-vdW is close kin to rev-vdW-DF2, so their agreement shows little. RPBE has no dispersion, and can leave a molecule unbound on those structures, which acts as a false barrier to its landing, so its kinetics means little for bulky precursors.", "network": "The steps were listed by rule: the loss of each ligand, the scissions of small fragments, chosen transfers of H and of ligands, and the ways to volatile products. A step outside that list may be faster. A metal complex or silane that any of our cycles doses is taken only in the pose in which it lands, even where a step makes it on the face. Some have a form that is lower by 0.2 to about 2 eV, so such a step can be far too slow. A larger ligand breaks down only by the one or two routes that a rough search with the learned potential PET-MAD found easiest, and takes H in one order. That choice matters: for one Ru precursor, adding other cycles' carbon fragments cut the growth 7 to 600 times, and the precursor's own deposition thousands of times.", "rates": "Harmonic transition-state theory, on the adsorbates' own modes less a saddle's lowest, with those under 50 cm⁻¹ raised to that, and ideal gases with their full entropy. There's no tunnelling, and equivalent paths count once. Diffusion and a molecule's landing in its adsorbed state are assumed to have no barrier. An atom joins or leaves a solid, with no barrier, as a bare adatom. On a flat face a lone one usually lies well above the solid, so the last ligand may leave more easily at a real step or island. A metal atom can also do so with one of the face's O, as at a kink, and in a further run with one halogen. Either can give etching, which may or may not be real. Where DFT's layers of a compound film's own elements, or of Al or Zn, gather into islands, atoms also pass straight between those and the solids, which can speed etching as well as growth, though a step's values are a lone adatom's. Other atoms first have to leave theirs.", "simulation": "Our own mean-field rate equations, with 15 sites a nm² and nothing fitted to measurements, ran from the clean face for up to 100 cycles. Residues can go on building up for thousands, so even a growth that isn't marked as still changing may later fall, or stop. By-products never return, one with a metal, Si or B but no C or H leaves no faster than its vapour pressure in that functional allows (where it isn't also a reactant, and the calculated solids and 100 Pa of O2 can make it up; RPBE's is often many powers of ten above the others', and can give false etching), and the face keeps its structure. In a cycle, residues stay on top and block the face, and a solid that their chemical potentials favour is only noted. The precursor was also run by itself, on the steps that all its cycles on this face share, and once more with its metal's carbides, nitrides, oxides and phosphides free to grow and one atomic layer of the film within reach. Any carbon of its own can also become graphite, with no barrier, in a third such run, and in no other. In those three its own O, and its N except on a nitride, are crowded as its other fragments are. No other solid has a surface of its own, so the model can miss the growth of an oxide that ends a real window. The cycles ended sooner only where they repeated exactly, or were very slow to integrate. Any others are marked as still changing if their deposit varied by over 5% plus 0.005 atoms a nm² in the last 30, unless they swing. A swing's mean can depend on the time steps. Bare foreign adatoms that are under 1e-20 a site name no solid, unless the face also holds islands of them, or bare carbon chains.", "crowding": "A fragment's binding weakens as in DFT's layers of it, or of one with the same two or more atoms other than H, and steeply beyond the densest, which a small cell can make too sharp for a large ligand. Any other, and NH3, is raised by the layer's spreading pressure times its van der Waals footprint, and if it's volatile by at most its binding. Any attraction in DFT's layers is left out, unless single atoms gather into islands. A gas with a calculated vapour pressure counts as volatile above 1e-4 Pa, a sharp switch that can itself start or stop the growth. Only this cycle's own layers lend their curves, so another cycle on this face may crowd the same fragment differently. A molecule that may lie on top of the layer takes almost no room, so one that evaporates slowly can pile up past a layer. A metal complex's saddle is raised as its reactants are, and any other by the mean of its two sides. There are no hydrogen bonds between unlike species, so NH3 and H2O are hindered too much. In 5678 of our rev-vdW-DF2 calculations of a fragment or a saddle in a layer of another, made after this rule was chosen, the mean rise was 0.52 eV, and 0.80 eV by this rule, whose mean error was 0.50 eV (77% of the rises' mean size). 40% of those layers were of O, CO, Cl or F, and 75% on pure metals. A full layer can jam, since a step's products need their whole size in it, which can give a false lack of growth. Growth can be very sensitive to those sizes: making one residue 7% smaller cut one cycle's a hundredfold, and giving fragments that differ only in H their own sizes, in place of one, moved some onsets by over 200 K, in several functionals alike. The model also assumes that H crowds only H, that bare metal atoms crowd only each other, that a co-reactant's own O, N, halogen, Si, B, Al or Zn species crowd only each other (but for O beside a halide or oxide precursor), and that all the rest crowd each other. In DFT's layers those groups do crowd each other. The assumption stands in for a real layer's defects and for reactions on top of it, so the groups' amounts can add up to more than a real face holds. One further run has a single group. Where a layer was calculated in two cells, and its lone fragment binds more strongly in the wider one than in the narrower, that gain counts as part of the crowding here, also for the fragments that take its curve, and so isn't in the printed steps."}, "checks_against_measurements": ["This model missed our pass mark against published processes (70% of each outcome right, and temperatures within 50 K, better than guessing their median and 75% in order). So did an earlier version, whose cases guided its changes. It ran at its own doses, on flat faces, and is fitted to no case, but wasn't built blind to any. Growth counted, self-limited or not, at any temperature that the paper tried, unless one foreign solid stayed favoured. The figures are rev-vdW-DF2's. Its new cases are too few for a pass. Of 6 processes that grew the metal, it grew it in 3, but all of those are just old cases with one more dose. In 6 that grew an oxide or a nitride, it grew no metal, but nothing else either. For 7 precursors, its temperatures of decomposition were a mean 219 K from the published ones (42% of the absolute temperature; +162 K with its sign), or 120 K (23%; +40 K) if their carbon can become graphite, against 85 K for guessing their median. Many of the published ones are only upper bounds, and one is disputed. On the old cases, which are no test of the changes, it grew the metal in 19 of the 24 that did (RPBE in 4, and rev-vdW-DF2 in 2 if every adsorbate crowds every other), and wrongly in 3 of the 11 that didn't. It was off by 78 K (16%; +58 K) in 18 lowest reported temperatures of growth, against 47 K for guessing, and by 267 K (50%; +255 K) in 8 of decomposition, or 126 K (24%; +37 K) with graphite, against 86 K. Temperatures outside 50 to 650 °C count as those ends, and without graphite 9 of the 15 precursors didn't decompose below 650 °C. Most of the processes that grew the metal burn the ligands of Ru, Rh or Ir, and none confirms the model's growth from a chloride, or of a silicide or an aluminide.", "Against the tabulated enthalpies of 26 whole reactions of 12 precursors (halides, carbonyls and RuO₄), for each molecule of precursor, the mean absolute error was 1.57 eV (47% of the mean size) in rev-vdW-DF2, 1.59 (47%) in r²SCAN+rVV10, 1.94 (57%) in optB88-vdW and 1.76 (52%) in RPBE. Every one was too far uphill in every method, so the methods' spread doesn't show this error. VASP repeated three of them in all but RPBE, and was a further 0.05 to 0.36 eV uphill (2% to 13% of the error). In rev-vdW-DF2, 93 differences between them of over 0.3 eV (5.1 on average) were 15% off, and 95% had the right sign. So rev-vdW-DF2 missed our pass mark (0.5 eV and 15%). For 3 that burn two precursors' ligands, the mean absolute error was 5.53 eV (8.9% of the mean size) in rev-vdW-DF2, 4.46 (7.1%) in r²SCAN+rVV10, 5.67 (9.1%) in optB88-vdW and 4.88 (7.8%) in RPBE. So rev-vdW-DF2 missed our pass mark (the same).", "Against 15 barriers of small molecules on Ru, Rh, Ir and NiAl, derived from measurements (three are those of functionals that match molecular beams, one of them RPBE), the mean absolute error was 0.41 eV (46% of the mean size) in rev-vdW-DF2, 0.50 (55%) in r²SCAN+rVV10, 0.35 (39%) in optB88-vdW and 0.16 (18%) in RPBE. On average rev-vdW-DF2 put the 7 from the gas 0.56 eV (77%) too low, the 5 splittings on the surface 0.29 eV (31%) too low and the 3 recombinations 0.28 eV (22%) too high. In rev-vdW-DF2, 29 differences between them of over 0.2 eV (0.87 on average) were 58% off, and 86% had the right sign. So rev-vdW-DF2 missed our pass mark (0.2 eV and 25%, with differences under 50% off and 85% right in sign). RPBE met it. Trends between faces are barely tested. No measured case had a halogen, a precursor or a large ligand, or was on Mo or a silicide.", "Against 9 binding energies of H, O and small molecules on Ru, Rh and Ir, derived from measurements, the mean absolute error was 0.33 eV (29% of the mean size) in rev-vdW-DF2, 0.49 (43%) in r²SCAN+rVV10, 0.33 (29%) in optB88-vdW and 0.29 (25%) in RPBE. In rev-vdW-DF2, all of them were too strong. RPBE's error is mostly that of NH₃ and two alkanes, which it binds too weakly or not at all. In rev-vdW-DF2, 7 differences between them of over 0.2 eV (0.61 on average) were 25% off, and 100% had the right sign. So rev-vdW-DF2 missed our pass mark (0.2 eV and 25%, with differences under 50% off and 85% right in sign). Trends between faces are barely tested. No measured case had a halogen, a precursor or a large ligand, or was on Mo or a compound."], "this_network": {"fragments": 99, "steps": {"with a saddle": 186, "with no saddle on their lowest proposed path": 4, "with an estimated top": 1}, "layers": 17}, "how_steps_are_given": "Each functional's list is the reaction energy and the barrier (electronic, in eV), and log10 of the rate constant per second at 200, 300 and 400 °C. All are for the bare face, and count from reactants that lie apart, so crowding changes them. A rate is the constant times each reactant's coverage, and a landing's is for one site at its dose's pressure. The bonds and the prefactor are rev-vdW-DF2's, and the prefactor goes with the electronic barrier at 300 °C. The lists of fastest steps rank only scissions, chosen transfers and desorption, and not additions or most other reverse steps, which may be faster.", "cycle": {"simulation": "rev-vdW-DF2's at 350 °C", "outcome": "self-limited growth", "its last cycle's balance for each Ru atom, to two figures, without traces but with side reactions, which an endless supply of gas can make huge": "Ru(Me-amd)2(CO)2(g) + 6.8 N2O(g) → Ru(s) + 2.7 CO2(g) + 4.2 HCN(g) + 3.1 CO(g) + 6.9 H2(g) + 6.6 N2(g) + 0.14 NO(g) + 0.05 H2O(g)", "route": "One closed route along that cycle's net flows, for one unit of Ru. Others run beside it, so its net reaction needn't be the balance.", "net": {"reaction": "Ru(Me-amd)2(CO)2(g) + 10 N2O(g) → Ru(s) + 6 CO2(g) + 4 HCN(g) + 7 H2(g) + 10 N2(g)", "electronic energy, and free energy at 200, 300 and 400 °C with each gas at 1 bar, in eV": {"rev-vdW-DF2": [-15.42, -28.03, -30.2, -32.41], "r²SCAN+rVV10": [-15.61, -28.21, -30.39, -32.59], "optB88-vdW": [-16.53, -29.14, -31.31, -33.52], "RPBE": [-17.88, -30.49, -32.66, -34.87]}, "agreement": "The functionals agree on the sign at 300 °C, where they differ by up to 2.46 eV, or 8% of its mean size.", "by_other_methods": {"about": "Enthalpy at 298 K, partly from measurement. The gases and the solid's free atoms are in each method, in Gaussians, with rev-vdW-DF2's vibrations. The atoms condense by their elements' measured enthalpies of sublimation (CRC Handbook, 2000), and a compound forms from its elements in rev-vdW-DF2. It has no spin–orbit coupling, whose lowering of a heavy atom would put deposition further downhill. No rate or simulation uses it. Against the tabulated enthalpies of 12 reductions of gaseous halides and oxides by H₂, the mean absolute error was 0.46 eV (20% of the mean size) in ωB97M-V, 0.55 (23%) in ωB97M(2) and 0.35 (15%) in CCSD(T). So ωB97M-V missed our pass mark (0.5 eV and 15%). On the 26 reactions by which the slabs' methods were checked, the mean absolute error was 0.72 eV (21% of the mean size) in ωB97M-V, 0.85 (25%) in ωB97M(2) and 0.32 (9.4%) in CCSD(T). On the 3 that burn ligands, the mean absolute error was 1.68 eV (2.7% of the mean size) in ωB97M-V, 1.68 (2.7%) in ωB97M(2) and 0.32 (2.1%) in CCSD(T) (on the 1 that gave a value). No scored case had Rh or Ir.", "enthalpy_at_25_°C_eV": {"CCSD(T)": -25.08, "ωB97M-V": -24.94, "ωB97M(2)": -24.24}}}, "doses": [{"dose": "Ru(Me-amd)2(CO)2", "sum": "Ru(Me-amd)2(CO)2(g) + 2 O* → Ru(s) + 2 CO2(g) + 4 HCN(g) + 7 H2(g) + 2 C2*", "steps": [{"step": "Ru(Me-amd)2(CO)2(g) → Ru(Me-amd)2(CO)2*", "rev-vdW-DF2": [-4.72, 0.0, 3.6, 3.6, 3.6], "r²SCAN+rVV10": [-5.53, 0.0, 3.6, 3.6, 3.6], "optB88-vdW": [-4.61, 0.0, 3.6, 3.6, 3.6], "RPBE": [-0.78, 0.0, 0.0, -1.4, -2.3]}, {"step": "Ru(Me-amd)2(CO)2* → Ru(Me-amd)(CO)2* + Me-amd*", "note": "Its top is the highest of several saddles.", "rev-vdW-DF2": [-0.67, 0.33, 10.3, 10.9, 11.4], "r²SCAN+rVV10": [-0.61, 0.4, 9.6, 10.3, 10.9], "optB88-vdW": [-0.58, 0.22, 11.4, 11.9, 12.2], "RPBE": [-0.78, 0.0, 13.0, 13.1, 13.1], "bonds_at_the_saddle": "Ru–N 2.71 Å", "log10_prefactor": 13.8}, {"step": "Ru(Me-amd)(CO)2* → Ru(Me-amd)(CO)* + CO*", "rev-vdW-DF2": [0.04, 0.51, 7.8, 8.8, 9.5], "r²SCAN+rVV10": [0.01, 0.49, 8.0, 9.0, 9.6], "optB88-vdW": [-0.08, 0.45, 8.4, 9.3, 9.9], "RPBE": [-0.53, 0.31, 9.9, 10.5, 10.9], "bonds_at_the_saddle": "Ru–O 2.88 Å", "log10_prefactor": 13.2}, {"step": "Ru(Me-amd)(CO)* → Ru(CO)* + Me-amd*", "rev-vdW-DF2": [0.25, 0.49, 8.0, 8.9, 9.6], "r²SCAN+rVV10": [0.22, 0.5, 7.9, 8.8, 9.4], "optB88-vdW": [0.31, 0.5, 8.0, 8.9, 9.5], "RPBE": [0.23, 0.44, 8.6, 9.4, 9.9], "bonds_at_the_saddle": "Ru–N 3.60 Å", "log10_prefactor": 13.2}, {"step": "Me-amd* → CH3NC(CH3)NCH2* + H*", "times": "2", "rev-vdW-DF2": [-0.42, 0.44, 10.0, 10.6, 11.1], "r²SCAN+rVV10": [-0.42, 0.48, 9.7, 10.3, 10.8], "optB88-vdW": [-0.33, 0.54, 9.0, 9.8, 10.4], "RPBE": [-0.32, 0.51, 9.3, 10.0, 10.5], "bonds_at_the_saddle": "C–H 1.50 Å", "log10_prefactor": 14.5}, {"step": "CH3NC(CH3)NCH2* → CH3NC(CH3)NCH* + H*", "times": "2", "rev-vdW-DF2": [-0.17, 0.47, 9.4, 10.0, 10.5], "r²SCAN+rVV10": [-0.23, 0.43, 9.7, 10.3, 10.8], "optB88-vdW": [-0.07, 0.56, 8.4, 9.2, 9.8], "RPBE": [-0.11, 0.51, 8.9, 9.7, 10.2], "bonds_at_the_saddle": "C–H 1.53 Å", "log10_prefactor": 14.1}, {"step": "CH3NC(CH3)NCH* → CH3NC(CH3)NC* + H*", "times": "2", "rev-vdW-DF2": [-0.12, 0.59, 8.0, 8.8, 9.5], "r²SCAN+rVV10": [-0.23, 0.51, 8.7, 9.5, 10.0], "optB88-vdW": [-0.08, 0.63, 7.4, 8.4, 9.1], "RPBE": [-0.24, 0.55, 8.4, 9.2, 9.7], "bonds_at_the_saddle": "C–H 1.45 Å", "log10_prefactor": 14.0}, {"step": "CH3NC(CH3)NC* → CH2NC(CH3)NC* + H*", "times": "2", "rev-vdW-DF2": [-0.36, 0.4, 10.1, 10.6, 10.9], "r²SCAN+rVV10": [-0.37, 0.43, 9.8, 10.3, 10.7], "optB88-vdW": [-0.26, 0.5, 9.0, 9.7, 10.2], "RPBE": [-0.19, 0.55, 8.5, 9.3, 9.8], "bonds_at_the_saddle": "C–H 1.55 Å", "log10_prefactor": 14.1}, {"step": "CH2NC(CH3)NC* → CHNC(CH3)NC* + H*", "times": "2", "rev-vdW-DF2": [-0.36, 0.27, 11.5, 11.8, 12.0], "r²SCAN+rVV10": [-0.37, 0.27, 11.5, 11.8, 12.0], "optB88-vdW": [-0.26, 0.36, 10.5, 10.9, 11.3], "RPBE": [-0.25, 0.36, 10.5, 11.0, 11.3], "bonds_at_the_saddle": "C–H 1.59 Å", "log10_prefactor": 14.1}, {"step": "CHNC(CH3)NC* → CNC(CH3)NC* + H*", "times": "2", "rev-vdW-DF2": [-0.25, 0.38, 10.2, 10.7, 11.0], "r²SCAN+rVV10": [-0.33, 0.17, 12.4, 12.5, 12.6], "optB88-vdW": [-0.22, 0.47, 9.2, 9.8, 10.3], "RPBE": [-0.37, 0.57, 8.1, 8.9, 9.6], "bonds_at_the_saddle": "C–H 1.50 Å", "log10_prefactor": 14.0}, {"step": "CNC(CH3)NC* → CNC(CH2)NC* + H*", "times": "2", "rev-vdW-DF2": [0.04, 0.83, 4.1, 5.4, 6.3], "r²SCAN+rVV10": [-0.16, 0.68, 5.8, 6.7, 7.5], "optB88-vdW": [0.24, 1.04, 2.0, 3.6, 4.8], "RPBE": [0.69, 1.44, -2.3, 0.1, 1.8], "bonds_at_the_saddle": "C–H 1.53 Å", "log10_prefactor": 12.7}, {"step": "CNC(CH2)NC* → CH2CNC* + CN*", "times": "2", "rev-vdW-DF2": [0.17, 1.08, 2.7, 4.6, 6.0], "r²SCAN+rVV10": [0.11, 1.14, 2.1, 4.1, 5.6], "optB88-vdW": [0.14, 1.07, 2.8, 4.7, 6.1], "RPBE": [0.07, 1.06, 2.9, 4.8, 6.2], "bonds_at_the_saddle": "N–C 2.01 Å", "log10_prefactor": 14.1}, {"step": "CH2CNC* → CH2C* + CN*", "times": "2", "rev-vdW-DF2": [-0.73, 0.45, 9.0, 9.8, 10.4], "r²SCAN+rVV10": [-0.88, 0.46, 8.9, 9.7, 10.3], "optB88-vdW": [-0.78, 0.44, 9.1, 9.9, 10.4], "RPBE": [-0.82, 0.43, 9.2, 10.0, 10.5], "bonds_at_the_saddle": "N–C 1.83 Å", "log10_prefactor": 13.8}, {"step": "Ru(CO)* → Ru* + CO*", "rev-vdW-DF2": [-0.19, 0.27, 10.0, 10.5, 10.9], "r²SCAN+rVV10": [-0.21, 0.27, 9.9, 10.5, 10.8], "optB88-vdW": [-0.22, 0.26, 10.1, 10.5, 10.9], "RPBE": [-0.22, 0.31, 9.6, 10.2, 10.6], "bonds_at_the_saddle": "Ru–C 2.84 Å", "log10_prefactor": 12.9}, {"step": "CH2C* → CHC* + H*", "times": "2", "rev-vdW-DF2": [-0.1, 0.81, 6.2, 7.5, 8.4], "r²SCAN+rVV10": [-0.18, 0.77, 6.6, 7.8, 8.7], "optB88-vdW": [0.03, 0.94, 4.8, 6.3, 7.4], "RPBE": [0.05, 0.93, 4.9, 6.4, 7.4], "bonds_at_the_saddle": "C–H 1.48 Å", "log10_prefactor": 14.6}, {"step": "CHC* → C2* + H*", "times": "2", "rev-vdW-DF2": [0.48, 1.31, 0.7, 2.9, 4.5], "r²SCAN+rVV10": [0.42, 1.31, 0.7, 2.9, 4.5], "optB88-vdW": [0.52, 1.35, 0.3, 2.6, 4.2], "RPBE": [0.55, 1.37, 0.0, 2.4, 4.0], "bonds_at_the_saddle": "C–H 1.60 Å", "log10_prefactor": 14.4}, {"step": "CN* + H* → HCN*", "times": "4", "rev-vdW-DF2": [0.1, 0.85, 4.3, 5.9, 7.0], "r²SCAN+rVV10": [0.2, 0.9, 3.7, 5.4, 6.6], "optB88-vdW": [0.11, 0.86, 4.2, 5.8, 6.9], "RPBE": [0.16, 0.84, 4.4, 6.0, 7.1], "bonds_at_the_saddle": "C–H 1.47 Å", "log10_prefactor": 13.4}, {"step": "HCN* → HCN(g)", "times": "4", "rev-vdW-DF2": [2.05, 2.05, -4.6, -0.9, 1.7], "r²SCAN+rVV10": [2.3, 2.3, -7.3, -3.1, -0.2], "optB88-vdW": [1.86, 1.86, -2.7, 0.7, 3.1], "RPBE": [1.21, 1.21, 4.3, 6.4, 8.0], "log10_prefactor": 17.1}, {"step": "CO* + O* → CO2*", "times": "2", "rev-vdW-DF2": [1.39, 1.67, -4.9, -1.8, 0.4], "r²SCAN+rVV10": [1.45, 1.85, -6.7, -3.3, -0.9], "optB88-vdW": [1.46, 1.68, -5.0, -1.9, 0.3], "RPBE": [1.5, 1.68, -4.9, -1.8, 0.3], "bonds_at_the_saddle": "O–C 1.69 Å", "log10_prefactor": 12.9}, {"step": "CO2* → CO2(g)", "times": "2", "rev-vdW-DF2": [0.5, 0.5, 10.9, 11.8, 12.4], "r²SCAN+rVV10": [0.74, 0.74, 8.3, 9.7, 10.6], "optB88-vdW": [0.45, 0.45, 11.4, 12.2, 12.8], "RPBE": [-0.37, 0.0, 13.0, 13.1, 13.1], "log10_prefactor": 16.2}, {"step": "2 H* → H2*, with no saddle by assumption", "times": "7", "note": "Many starts of H2* fell apart as they relaxed on the learned potential PET-MAD, so the simulation lets it split and rejoin with no saddle, beside any path that has one. DFT didn't test that.", "reaction_energy_eV": {"rev-vdW-DF2": 0.71, "r²SCAN+rVV10": 0.77, "optB88-vdW": 0.67, "RPBE": 0.66}}, {"step": "H2* → H2(g)", "times": "7", "rev-vdW-DF2": [0.52, 0.52, 9.1, 9.9, 10.5], "r²SCAN+rVV10": [0.69, 0.69, 7.3, 8.5, 9.3], "optB88-vdW": [0.44, 0.44, 9.9, 10.6, 11.1], "RPBE": [0.28, 0.28, 11.6, 12.0, 12.3], "log10_prefactor": 14.5}, {"step": "Ru* → Ru(s)", "reaction_energy_eV": {"rev-vdW-DF2": -1.34, "r²SCAN+rVV10": -1.37, "optB88-vdW": -1.26, "RPBE": -1.24}}]}, {"dose": "N2O", "sum": "10 N2O(g) + 2 C2* → 4 CO2(g) + 10 N2(g) + 2 O*", "steps": [{"step": "N2O(g) → N2O*", "times": "10", "rev-vdW-DF2": [-1.25, 0.0, 5.1, 5.0, 5.0], "r²SCAN+rVV10": [-1.47, 0.0, 5.1, 5.0, 5.0], "optB88-vdW": [-1.22, 0.0, 5.1, 5.0, 5.0], "RPBE": [-0.2, 0.0, 3.6, 3.3, 3.1]}, {"step": "N2O* → N2* + O*", "times": "10", "rev-vdW-DF2": [-2.83, 0.04, 12.1, 12.2, 12.2], "r²SCAN+rVV10": [-2.99, 0.02, 12.3, 12.3, 12.4], "optB88-vdW": [-2.95, 0.04, 12.1, 12.2, 12.2], "RPBE": [-3.04, 0.08, 11.7, 11.9, 12.0], "bonds_at_the_saddle": "N–O 1.43 Å", "log10_prefactor": 12.6}, {"step": "C2* + O* → CCO*", "times": "2", "rev-vdW-DF2": [0.15, 2.1, -9.1, -5.2, -2.5], "r²SCAN+rVV10": [0.38, 2.34, -11.6, -7.3, -4.2], "optB88-vdW": [0.06, 2.11, -9.2, -5.3, -2.5], "RPBE": [-0.3, 2.02, -8.3, -4.5, -1.9], "bonds_at_the_saddle": "C–O 1.78 Å", "log10_prefactor": 13.3}, {"step": "CCO* → CO* + C*", "times": "2", "rev-vdW-DF2": [-0.63, 0.38, 9.0, 9.6, 10.0], "r²SCAN+rVV10": [-0.81, 0.31, 9.7, 10.2, 10.6], "optB88-vdW": [-0.62, 0.43, 8.4, 9.2, 9.7], "RPBE": [-0.59, 0.44, 8.4, 9.1, 9.6], "bonds_at_the_saddle": "C–C 1.76 Å", "log10_prefactor": 13.0}, {"step": "N2* → N2(g)", "times": "10", "rev-vdW-DF2": [0.74, 0.74, 8.0, 9.2, 10.1], "r²SCAN+rVV10": [0.84, 0.84, 7.0, 8.4, 9.3], "optB88-vdW": [0.73, 0.73, 8.1, 9.3, 10.2], "RPBE": [0.31, 0.31, 12.6, 13.0, 13.1], "log10_prefactor": 15.8}, {"step": "C* + O* → CO*", "times": "2", "rev-vdW-DF2": [0.25, 2.28, -10.4, -6.1, -3.2], "r²SCAN+rVV10": [0.44, 2.51, -12.7, -8.1, -4.8], "optB88-vdW": [0.18, 2.3, -10.6, -6.3, -3.3], "RPBE": [-0.21, 2.21, -9.6, -5.5, -2.6], "bonds_at_the_saddle": "C–O 1.77 Å", "log10_prefactor": 13.9}, {"step": "CO* + O* → CO2*", "times": "4", "values": "as above"}, {"step": "CO2* → CO2(g)", "times": "4", "values": "as above"}]}]}, "competing_reactions": {"fastest_steps_of_each_reactant_and_ligand": {"Ru(Me-amd)2(CO)2*": [{"step": "Ru(Me-amd)2(CO)2* → Ru(Me-amd)(CO)2* + Me-amd*", "values": "as above"}, {"step": "Ru(Me-amd)2(CO)2* → Ru(Me-amd)2(CO)* + CO*", "rev-vdW-DF2": [-0.34, 0.25, 10.2, 10.6, 10.9], "r²SCAN+rVV10": [-0.25, 0.33, 9.3, 9.9, 10.3], "optB88-vdW": [-0.28, 0.25, 10.2, 10.6, 10.9], "RPBE": [-0.29, 0.36, 9.1, 9.7, 10.1], "bonds_at_the_saddle": "Ru–C 2.19 Å", "log10_prefactor": 12.8}, {"step": "Ru(Me-amd)2(CO)2* → Ru(CH3NC(CH3)NCH2)(Me-amd)(CO)2* + H*", "rev-vdW-DF2": [-0.48, 0.41, 9.9, 10.5, 10.9], "r²SCAN+rVV10": [-0.49, 0.45, 9.4, 10.1, 10.6], "optB88-vdW": [-0.4, 0.49, 9.0, 9.7, 10.3], "RPBE": [-0.42, 0.46, 9.3, 10.0, 10.5], "bonds_at_the_saddle": "C–H 1.45 Å", "log10_prefactor": 14.1}, {"step": "Ru(Me-amd)2(CO)2* → Ru(Me-amd)2(CO)2(g)", "rev-vdW-DF2": [4.72, 4.72, -25.3, -16.6, -10.4], "r²SCAN+rVV10": [5.53, 5.53, -33.9, -23.7, -16.5], "optB88-vdW": [4.61, 4.61, -24.2, -15.6, -9.6], "RPBE": [0.78, 0.78, 13.0, 13.1, 13.1], "log10_prefactor": 24.9}], "N2O*": [{"step": "N2O* → NO* + N*", "rev-vdW-DF2": [-2.16, 0.07, 12.2, 12.3, 12.4], "r²SCAN+rVV10": [-2.24, 0.1, 11.9, 12.1, 12.2], "optB88-vdW": [-2.15, 0.07, 12.2, 12.4, 12.4], "RPBE": [-2.19, 0.05, 12.4, 12.5, 12.5], "bonds_at_the_saddle": "N–N 1.62 Å", "log10_prefactor": 12.9}, {"step": "N2O* → N2* + O*", "values": "as above"}, {"step": "N2O* → N2O(g)", "rev-vdW-DF2": [1.25, 1.25, 3.3, 5.6, 7.2], "r²SCAN+rVV10": [1.47, 1.47, 1.0, 3.7, 5.6], "optB88-vdW": [1.22, 1.22, 3.7, 5.9, 7.5], "RPBE": [0.2, 0.2, 13.0, 13.1, 13.1], "log10_prefactor": 16.6}], "Me-amd*": [{"step": "Me-amd* → CH3NC(CH3)NCH2* + H*", "values": "as above"}, {"step": "Me-amd* + O* → CH3NC(CH3)NCH2* + OH*", "rev-vdW-DF2": [0.31, 1.34, 0.3, 2.5, 4.1], "r²SCAN+rVV10": [0.38, 1.42, -0.6, 1.8, 3.5], "optB88-vdW": [0.36, 1.42, -0.6, 1.8, 3.5], "RPBE": [0.35, 1.41, -0.5, 1.9, 3.6], "bonds_at_the_saddle": "C–H 1.45 Å, H–O 1.26 Å", "log10_prefactor": 14.3}], "CO*": [{"step": "CO* → CO(g)", "rev-vdW-DF2": [2.03, 2.03, -5.3, -1.7, 0.8], "r²SCAN+rVV10": [2.22, 2.22, -7.3, -3.4, -0.6], "optB88-vdW": [1.99, 1.99, -4.8, -1.3, 1.1], "RPBE": [1.65, 1.65, -1.2, 1.7, 3.7], "log10_prefactor": 16.2}, {"step": "CO* → C* + O*", "rev-vdW-DF2": [-0.25, 2.03, -8.7, -5.1, -2.5], "r²SCAN+rVV10": [-0.44, 2.07, -9.1, -5.4, -2.8], "optB88-vdW": [-0.18, 2.13, -9.8, -5.9, -3.2], "RPBE": [0.21, 2.42, -12.9, -8.5, -5.4], "bonds_at_the_saddle": "C–O 1.77 Å", "log10_prefactor": 12.8}]}, "the_precursor_alone": {"about": "One dose and purge of the precursor on the clean face at 400 °C, in rev-vdW-DF2's simulation.", "gases_given_off_less_taken_up_per_nm2": {"H2(g)": 21, "HCN(g)": 12, "CO(g)": 6.1, "Ru(Me-amd)2(CO)2(g)": -3.0, "C2H2(g)": 0.016}, "left_on_each_nm2": {"C2*": 5.8, "C*": 0.15, "CHC*": 0.15, "CH*": 0.098}, "one_of_its_routes": "Ru(Me-amd)2(CO)2(g) → Ru(s) + 4 HCN(g) + 2 CO(g) + 7 H2(g) + 2 C2*", "steps": [{"step": "Ru(Me-amd)2(CO)2(g) → Ru(Me-amd)2(CO)2*", "values": "as above"}, {"step": "Ru(Me-amd)2(CO)2* → Ru(Me-amd)(CO)2* + Me-amd*", "values": "as above"}, {"step": "Ru(Me-amd)(CO)2* → Ru(Me-amd)(CO)* + CO*", "values": "as above"}, {"step": "Ru(Me-amd)(CO)* → Ru(CO)* + Me-amd*", "values": "as above"}, {"step": "Me-amd* → CH3NC(CH3)NCH2* + H*", "times": "2", "values": "as above"}, {"step": "CH3NC(CH3)NCH2* → CH3NC(CH3)NCH* + H*", "times": "2", "values": "as above"}, {"step": "CH3NC(CH3)NCH* → CH3NC(CH3)NC* + H*", "times": "2", "values": "as above"}, {"step": "CH3NC(CH3)NC* → CH2NC(CH3)NC* + H*", "times": "2", "values": "as above"}, {"step": "CH2NC(CH3)NC* → CHNC(CH3)NC* + H*", "times": "2", "values": "as above"}, {"step": "CHNC(CH3)NC* → CNC(CH3)NC* + H*", "times": "2", "values": "as above"}, {"step": "CNC(CH3)NC* → CNC(CH2)NC* + H*", "times": "2", "values": "as above"}, {"step": "CNC(CH2)NC* → CH2CNC* + CN*", "times": "2", "values": "as above"}, {"step": "CH2CNC* → CH2C* + CN*", "times": "2", "values": "as above"}, {"step": "Ru(CO)* → Ru* + CO*", "values": "as above"}, {"step": "CH2C* → CHC* + H*", "times": "2", "values": "as above"}, {"step": "CHC* → C2* + H*", "times": "2", "values": "as above"}, {"step": "CN* + H* → HCN*", "times": "4", "values": "as above"}, {"step": "HCN* → HCN(g)", "times": "4", "values": "as above"}, {"step": "CO* → CO(g)", "times": "2", "values": "as above"}, {"step": "2 H* → H2*, with no saddle by assumption", "times": "7", "values": "as above"}, {"step": "H2* → H2(g)", "times": "7", "values": "as above"}, {"step": "Ru* → Ru(s)", "values": "as above"}]}, "by_thermodynamics": {"about": "Each reactant's most favourable overall reaction by itself or with the film, whatever its rate, among the calculated solids and this network's gases, by rev-vdW-DF2's free energy at 300 °C.", "Ru(Me-amd)2(CO)2": {"reaction": "Ru(Me-amd)2(CO)2(g) → Ru(s) + 9/2 C(s) + CO2(g) + 2 N2(g) + 9/2 CH4(g)", "electronic energy, and free energy at 200, 300 and 400 °C with each gas at 1 bar, in eV": {"rev-vdW-DF2": [-3.36, -7.7, -8.5, -9.28], "r²SCAN+rVV10": [-3.4, -7.74, -8.54, -9.33], "optB88-vdW": [-3.38, -7.72, -8.52, -9.3], "RPBE": [-4.24, -8.58, -9.38, -10.17]}, "agreement": "The functionals agree on the sign at 300 °C, where they differ by up to 0.88 eV, or 10% of its mean size."}, "N2O": {"reaction": "1/2 Ru(s) + N2O(g) → 1/2 RuO2(s) + N2(g)", "electronic energy, and free energy at 200, 300 and 400 °C with each gas at 1 bar, in eV": {"rev-vdW-DF2": [-2.04, -1.99, -1.97, -1.95], "r²SCAN+rVV10": [-2.28, -2.23, -2.21, -2.2], "optB88-vdW": [-2.26, -2.21, -2.19, -2.17], "RPBE": [-1.65, -1.6, -1.58, -1.56]}, "agreement": "The functionals agree on the sign at 300 °C, where they differ by up to 0.63 eV, or 32% of its mean size."}}, "decomposition_in_the_gas": {"method": "Single points in Gaussian bases in our DFT code, on PBE0-D3(BJ) structures, for the single steps that a search with the learned potential OrbMol-v2 found likeliest. Saddles have transition-state theory's rates, and bonds that break without one a ceiling, from rejoining at every collision. The rates are for 10 Pa of the vapour in 100 Pa of N2, and are forward ones alone, so less is lost where the products rejoin. Surfaces, chains and routes of several steps aren't counted, and can be far faster. Against 5 measured rates of silanes' and aluminium alkyls' eliminations at high pressure, the rates were off by a mean factor of 18.1 in ωB97M-V, 19.8 in PBE0-D3(BJ) and 86.0 in r²SCAN-D4. As free-energy barriers, in ωB97M-V, 8 differences between them of over 0.2 eV (0.68 on average) were 29% off, and 100% had the right sign. So ωB97M-V missed our pass mark (tenfold, with differences under 50% off and 85% right in sign). No transition metal's rate was checked, nor the slowing at low pressure. These rates aren't in the simulation.", "Ru(Me-amd)2(CO)2": {"fastest_at_400_°C": "Ru(Me-amd)2(CO)2 → Ru(Me-amd)2(CO) + CO", "log10 of a ceiling on the calculated channels' forward rate per second at 200, 300 and 400 °C": {"ωB97M-V": [0.5, 3.6, 5.7], "PBE0-D3(BJ)": [-1.7, 1.6, 4.0], "r²SCAN-D4": [-1.7, 2.1, 3.8], "ωB97M(2)": [-1.5, 2.0, 4.4], "CCSD(T)": [-0.5, 2.7, 5.0]}}, "N2O": {"fastest_at_400_°C": "N2O → N2 + O", "doubts": ["Some of these results are doubtful; see the notes after them."], "log10 of a ceiling on the calculated channels' forward rate per second at 200, 300 and 400 °C": {"ωB97M-V": [-8.2, -5.2, -3.2], "PBE0-D3(BJ)": [-12.3, -8.5, -5.9], "r²SCAN-D4": [-14.2, -10.2, -7.3], "ωB97M(2)": [-8.5, -5.5, -3.4], "CCSD(T)": [-7.4, -4.6, -2.6]}, "notes_on_the_results": {"doubts": ["The fastest channel, N2O → N2 + O, needs a change of spin, so its real rate may be lower by many powers of ten."]}}}}, "simulated_growth": {"about": "Simulated every 25 °C. Growth is the metal's atoms a nm² in the last cycle, and counts from 0.15. It's unlimited, as in chemical vapour deposition, if it's over 30 or if a dose of the precursor by itself still deposits over a quarter as much after 200 to 1,900 s of it, on the shared steps, which lack any traps or routes that this cycle's add. That deposit may then still be changing, by tenfold or more. What one reactant deposits otherwise is named at about that share, and etching is a net loss of the metal. Such rates assume an endless supply of gas. Self-limited growth needn't be saturated, since the cycle may clear the residues that stop a reactant by itself. A window is where growth is self-limited, the metal's share of the deposit is within 9 at.% of the film's, the precursor doesn't go on depositing with its residues, and no foreign solid is named. One is named only if it's favoured at the end of every dose (in unlimited growth, of the precursor's), among the elements and the incomplete set of compounds, nearly all binary, that were calculated. The face also has to hold over one atom a nm² of each of its foreign elements, even if only in whole ligands, so a solid may be favoured within a window too. Of several, the one that gains most for each of its atoms is named, though another may be more stable. Wherever growth passed those tests as self-limited, up to five cycles were also run with the precursor's dose 100 times as long, and likewise with that of any co-reactant with Al or Zn. The precursor's part of a deposit is its metal, and that co-reactant's is all the rest. Unless that part was then under 4.5 atoms a nm², or under 7.5 times the usual growth, whole runs followed with the dose 10 and 100 times as long, and one that swings gives its mean. A rise from one length to the next is steep if each usual dose's length adds over 0.15 atoms a nm², and over a quarter of the usual growth. Growth doesn't count as self-limited where that part passes 45 atoms a nm² (80 for the precursor on a metal, with a co-reactant of Si or B, or with one of Al or Zn where the precursor alone deposits under 0.15) with or after a steep rise, even if it then levels off. Where the hundredfold dose gave under 45, but over 13.5 and over 22.5 times the usual growth, a dose 1,000 times as long was run too, which counts only if its own rise is steep. All those runs start from the clean face, which a longer dose can poison sooner, so a rise can be missed. The amounts are given up to 400 °C, and not for the further runs. All four functionals put every checked deposition from a halide, a carbonyl or RuO4 too far uphill, by about half of its enthalpy's mean size, so a lack of growth, or etching, may be false even where they agree.", "doubt": "As the precursor lands, a ligand already lets go of much of its hold on the metal, so its binding includes that, and its first barriers aren't those of the whole molecule. Whether a search finds such a form is partly chance, and can make similar precursors' binding differ by over 2 eV. The precursor's carbon has no sink in the model's main runs, so any that stays shuts the face, and limits the growth by assumption. A lack of deposition by the precursor alone, or a window's upper end, is therefore no sign that it's stable. In the other limit, if its carbon can also become graphite with no barrier, which may be too easy, the precursor alone first goes on depositing at 175 °C in rev-vdW-DF2. Only bare C atoms and chains become graphite, so any other fragments can jam the face, and delay that by over 100 K. Whether rev-vdW-DF2 has a window rests on which adsorbates are assumed to crowd each other.", "rev-vdW-DF2": {"outcomes": {"50 to 175 °C": "no growth of Ru, with solid C favoured", "200 to 275 °C": "self-limited growth, with solid C favoured", "300 to 650 °C": "self-limited growth"}, "°C": [100, 150, 200, 250, 300, 350, 400], "Ru in a cycle": [0, 0.02, 0.64, 2.7, 4.1, 4.5, 4.9], "Ru from the precursor alone, with no sink for its carbon": [0, 0.017, 0, 0, 0, 0, 0], "Ru from the precursor alone, if its residues can form solids, and its carbon graphite, with no barrier": [0, 0.079, 0.54, 6.2, 36, 13, 52], "C left in broken ligands by its first dose": [12, 14, 12, 13, 13, 12, 12], "at_175_°C_where_the_cycles_give_no_growth": {"left_on_each_nm2": {"O*": 12, "CH*": 10, "CHC*": 1.3, "NO*": 0.57}, "most_limiting_step": "CHC* + O* → CHCO*, in the dose and purge of N2O. Its barrier on the bare face is 2.14 eV. Made ten times faster both ways, it raises the growth a few cycles later from 0.14 to 0.34, the most of 33 tried that pile up no residue. Over the last 20 of 200 more cycles the mean growth is 0.34 with that haste, and 0.14 without."}}, "r²SCAN+rVV10": {"outcomes": {"50 to 200 °C": "no growth of Ru, with solid C favoured", "225 to 300 °C": "self-limited growth, with solid C favoured", "325 to 650 °C": "self-limited growth"}, "°C": [100, 150, 200, 250, 300, 350, 400], "Ru in a cycle": [0, 0, 0.085, 1.2, 3.2, 4.8, 5.0], "Ru from the precursor alone, with no sink for its carbon": [0, 0, 0.011, 0, 0, 0, 0], "Ru from the precursor alone, if its residues can form solids, and its carbon graphite, with no barrier": [0, 0, 0.25, 0.6, 3.6, 13, 56], "C left in broken ligands by its first dose": [12, 12, 15, 12, 13, 13, 12], "at_200_°C_where_the_cycles_give_no_growth": {"left_on_each_nm2": {"O*": 14, "CH*": 8.1, "CCO*": 0.77, "CNC(CH2)NC*": 0.77}, "most_limiting_step": "C2* + O* → CCO*, in the dose and purge of N2O. Its barrier on the bare face is 2.34 eV. Made ten times faster both ways, it raises the growth a few cycles later from 0.085 to 0.19, the most of 32 tried that pile up no residue. Over the last 20 of 200 more cycles the mean growth is 0.19 with that haste, and 0.085 without."}}, "optB88-vdW": {"outcomes": {"50 to 150 °C": "no growth of Ru, with solid C favoured", "175 to 275 °C": "self-limited growth, with solid C favoured", "300 to 650 °C": "self-limited growth"}, "°C": [100, 150, 200, 250, 300, 350, 400], "Ru in a cycle": [0, 0.025, 0.72, 2.6, 4.1, 4.5, 5.0], "Ru from the precursor alone, with no sink for its carbon": [0, 0.0065, 0, 0, 0, 0, 0], "Ru from the precursor alone, if its residues can form solids, and its carbon graphite, with no barrier": [0, 0.017, 0.71, 3.5, 60, 620, 3600], "C left in broken ligands by its first dose": [12, 15, 9.5, 13, 12, 12, 12], "at_150_°C_where_the_cycles_give_no_growth": {"left_on_each_nm2": {"O*": 12, "CH*": 7.4, "CNC(CH3)NC*": 0.89, "NO*": 0.78}}}, "RPBE": {"outcomes": {"50 to 75 °C": "no growth of Ru", "100 to 275 °C": "no growth of Ru, with solid C favoured", "300 to 525 °C": "no growth of Ru", "550 to 650 °C": "etching"}, "°C": [100, 150, 200, 250, 300, 350, 400], "Ru in a cycle": [0, 0, 0, 0, 0.018, 0.095, 0.068], "Ru from the precursor alone, with no sink for its carbon": [0, 0, 0, 0, 0, 0, 0], "Ru from the precursor alone, if its residues can form solids, and its carbon graphite, with no barrier": [0, 0, 0, 0, 0, 0, 0], "C left in broken ligands by its first dose": [3.2, 3.2, 2.6, 2.3, 1.2, 0.72, 0.45], "at_400_°C_where_the_cycles_give_no_growth": {"left_on_each_nm2": {"O*": 6.7, "N*": 0.66}, "most_limiting_step": "Ru(Me-amd)2(CO)2* → Ru(Me-amd)(CO)2* + Me-amd*, in the dose and purge of Ru(Me-amd)2(CO)2. Its barrier on the bare face is 0.00 eV. Made ten times faster both ways, it raises the growth a few cycles later from 0.068 to 0.12, the most of 30 tried that pile up no residue. Over the last 20 of 200 more cycles the mean growth is 0.12 with that haste, and 0.068 without."}}, "rev-vdW-DF2, if every adsorbate crowds every other": {"50 to 75 °C": "no growth of Ru, with solid RuO2 favoured", "100 to 200 °C": "no growth of Ru, with solid C favoured", "225 to 475 °C": "no growth of Ru, with solid RuO2 favoured", "500 °C": "etching, with solid RuO2 favoured", "525 to 650 °C": "etching"}}, "one_simulated_cycle": {"about": "Cycle 4 of rev-vdW-DF2's simulation at 350 °C, on each nm². Only the largest amounts are given.", "doses": [{"dose": "Ru(Me-amd)2(CO)2", "gases_given_off_less_taken_up": {"H2(g)": 30, "HCN(g)": 19, "CO(g)": 12, "Ru(Me-amd)2(CO)2(g)": -4.5, "CO2(g)": 3.9, "H2O(g)": 0.22}, "left_after_its_purge": {"C2*": 4.1, "O*": 2.5, "CHC*": 0.97, "C*": 0.65, "CH*": 0.52, "N*": 0.18}}, {"dose": "N2O", "gases_given_off_less_taken_up": {"N2O(g)": -30, "N2(g)": 30, "CO2(g)": 8.3, "CO(g)": 2.0, "H2(g)": 0.65, "NO(g)": 0.65, "HCN(g)": 0.17}, "left_after_its_purge": {"O*": 14, "CN*": 0.72}}]}, "simulated_window_up_to_400_°C": {"rev-vdW-DF2": "300 to 400 °C", "r²SCAN+rVV10": "325 to 400 °C", "optB88-vdW": "300 to 400 °C", "RPBE": "none", "agreement": "The functionals disagree on whether there is one.", "rev-vdW-DF2, if every adsorbate crowds every other": "none", "what the precursor's own deposition leaves of each window if its carbon can also become graphite with no barrier": {"rev-vdW-DF2": "none", "r²SCAN+rVV10": "none", "optB88-vdW": "none"}, "caveat": "Within rev-vdW-DF2's window, a long dose of the precursor by itself favours solid C. It might go on decomposing on that solid, which the model can't show, so a real window may end far lower.", "solids_within_a_cycle": "At 350 °C rev-vdW-DF2 favours solid C after Ru(Me-amd)2(CO)2, by 0.99 eV an atom; and RuO2 after N2O, by 0.04 eV an atom. The model keeps such atoms on top, for another dose to remove, so a real film may be less pure, or that solid.", "self-limited growth, without the window's other conditions": {"rev-vdW-DF2": "200 to 400 °C", "r²SCAN+rVV10": "225 to 400 °C", "optB88-vdW": "175 to 400 °C", "RPBE": "none"}}}